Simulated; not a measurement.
{"formula": "Pt2SnS3", "space_group": "P-3m1", "property": "relaxed structure and formation energy", "method": {"name": "r²SCAN", "program": "our DFT code", "known_error": "On compounds other than oxides and halides in our tests, it missed measured formation enthalpies by 0.06 eV per atom and volumes by 1.6% on average. Its competing phases and elements may have used any of our builds. Put on one zero, their energies agreed within 0.13 meV per atom in nine of ten, but about one magnetic run in fifty ended in another state."}, "notes": ["A learned potential took the relaxation's first steps, and DFT finished it. No distortion of lower symmetry was looked for, except any that an order of spins or orbitals brings, so the crystal may be unstable against one.", "The values with spin–orbit coupling rest on a further run, with no atom moved. All the others leave it out. In our tests on six compounds, our DFT code and VASP differed by 0.01 eV per atom on average in the coupling's effect on the formation energy.", "The hull is built from a list of measured and predicted phases of these elements, in the same method. Most of those were relaxed by a learned potential and then loosely by DFT, which in a few left the potential's cell as it was.", "In our tests the cohesive energies of 22 transition metals missed by 0.4 eV per atom on average, and a compound carries its elements' errors in proportion.", "The states at the Fermi level are averaged over about 0.1 eV.", "A label such as Pt1 counts that element's sites, in the structure's order.", "The formation energy is relative to fcc Pt, grey Sn and orthorhombic S₈.", "Our list of phases has no other structure of this formula, so none was compared."], "structure": {"cell": {"a": 7.315, "c": 5.058}, "sites": [["Pt", "1a", 0, 0, 0], ["Pt", "3e", 0.5, 0, 0], ["Sn", "2d", "1/3", "2/3", 0.3734], ["S", "6i", 0.1741, 0.8259, 0.7706]], "relaxed_in": "r²SCAN", "before_relaxation": {"source": "a calculated one from the Alexandria database", "space_group": "P-3m1", "cell": {"a": 7.368, "c": 5.116}, "sites": [["Pt", "1a", 0, 0, 0], ["Pt", "3e", 0.5, 0, 0], ["Sn", "2d", "1/3", "2/3", 0.3722], ["S", "6i", 0.1737, 0.8263, 0.7742]]}}, "values": {"formation_energy_eV_per_atom": -0.427, "energy_above_hull_meV_per_atom": 143, "cohesive_energy_eV_per_atom": 4.34, "band_gap_eV": 0.0, "states_at_fermi_level_per_eV_per_atom": 0.46, "unenhanced_sommerfeld_coefficient_mJ_per_K2_per_mol_of_atoms": 1.07, "density_g_per_cm3": 8.57, "volume_Å3_per_atom": 19.53, "magnetic_order": "none", "formation_energy_with_spin_orbit_eV_per_atom": -0.415, "band_gap_with_spin_orbit_eV": 0.0, "states_at_fermi_level_with_spin_orbit_per_eV_per_atom": 0.46, "dimensions_of_bonding": 3, "is_polar": false, "nearest_neighbours_Å": {"Pt–S": 2.37, "Pt–Sn": 2.83}, "neighbours": {"Pt1": "6 S at 2.49 Å [PtS₆ octahedron, angles 80 to 100°]", "Pt2": "4 S at 2.37 Å and 2 Sn at 2.83 Å [PtS₄ square, angles 85 to 95°]", "Sn": "3 Pt at 2.83 Å and 3 S at 2.85 Å", "S": "3 Pt (2 at 2.37 and 1 at 2.49 Å) and 1 Sn at 2.85 Å"}, "shortest_distances_of_other_pairs_Å": {"Pt–Pt": 3.66}, "lowest_mixture_of_other_formulas": [{"formula": "PtS", "space_group": "P4_2/mmc", "share_of_atoms": 0.4, "formation_energy_eV_per_atom": -0.546, "structure_is_from": "the Materials Project"}, {"formula": "PtSnS", "space_group": "Pca2_1", "share_of_atoms": 0.3, "formation_energy_eV_per_atom": -0.66, "structure_is_by_analogy": true}, {"formula": "PtSn2S6", "space_group": "P-31m", "share_of_atoms": 0.3, "formation_energy_eV_per_atom": -0.511, "structure_is_from": "our own calculations"}], "energy_above_that_mixture_meV_per_atom": 143}, "notes_on_the_results": {"notes": ["Through its 6 S, Pt1 shares edges with 6 Pt, and corners with 6 Sn. Through its 4 S, Pt2 shares edges with 2 Pt and 2 Sn, and corners with 4 Pt (Pt–S–Pt 101°). Through its 3 S, Sn shares edges with 3 Pt, and corners with 3 Pt.", "No lower state came from starting with parallel or opposed spins."]}, "run_times": {"relaxation_and_ground_state": ["The learned potential PET-MAD, first guess at the structure, which DFT may not use (12 atoms): 20 s on 4 vCPUs (Intel Xeon).", "Our DFT code, r²SCAN single point, 9 runs (12 atoms): from 12 s (180 k-points, light settings) to 32 s (175 k-points, spin-polarised, light settings) on 4 vCPUs (Intel Xeon), summing to 3.0 min.", "Our DFT code, r²SCAN single point, 3 runs (24 atoms, spin-polarised, light settings): from 16 s (100 k-points) to 49 s (144 k-points) on 16 vCPUs (Intel Xeon), summing to 95 s.", "Our DFT code, r²SCAN relaxation (12 atoms, 200 k-points, 5 steps): 22 s on 16 vCPUs (Intel Xeon).", "Our DFT code, r²SCAN single point with band energies (12 atoms, 243 k-points, bands at 142 k-points): 22 s on 16 vCPUs (Intel Xeon).", "Our DFT code, r²SCAN single point with density of states (12 atoms, 96 k-points, 768-point k-mesh for the density of states): 9 s on 16 vCPUs (Intel Xeon).", "Our DFT code, r²SCAN+SOC single point with density of states (12 atoms, 96 k-points, 768-point k-mesh for the density of states): 38 s on 16 vCPUs (Intel Xeon).", "Together these used 63 vCPU-minutes."]}}